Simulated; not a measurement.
{"formula": "Mg4IrAg3", "space_group": "P4/mmm", "property": "optical response and colour of a metal", "method": {"name": "r²SCAN", "program": "dft", "known_error": "In our tests on 21 metals, its reflectance near 633 nm missed the measured one by 4 percentage points in the median, but by 19 to 28 in copper, TiN and AuAl₂, and in an earlier test by 38 in VN."}, "notes": ["The spectrum is that of independent particles, without local fields or spin–orbit coupling. The free electrons' damping isn't calculated, but taken as 0.1 eV. The transitions between bands are smeared by 0.1 eV, and their lifetimes, which would smooth peaks and dips, are left out.", "A reflectance is a flat surface's at normal incidence, and the colour is that of its mirror reflection in daylight. They and ε are means over polarisations. The film is free-standing and has that mean ε, and the sunlight is AM1.5G. The sphere is far smaller than the wavelength, and a value for a range is a mean over photon energy.", "r²SCAN puts the filled d bands of Ag too high, so any transitions from them begin too low, in a true metal by some tenths of an eV.", "The lowest plasmon is taken as the first energy at which ε₁ rises through zero with an ε₂ under 2, or under 5 if that zero is sharp. The strongest peak of energy loss can lie far higher. Over 8 eV ε₁ often grazes zero, so the plasmon can be many eV wide, and another zero could have counted. Its energy hasn't been tested against measurement."], "values": {"unscreened_plasma_energy_of_free_electrons_eV": 6.25, "least_unscreened_plasma_energy_over_polarisations_eV": 5.41, "polarisation_of_plasmon_and_onset": "across c", "lowest_plasmon_eV": 8.19, "interband_onset_eV": null, "reflectance_percent": {"450 nm": 67, "550 nm": 67, "633 nm": 71, "650 nm": 72}, "permittivity_at_633_nm": {"ε1": -14, "ε2": 15}, "interband_ε2": {"0.5 eV": 85, "0.75 eV": 55, "1 eV": 38, "1.25 eV": 25, "1.5 eV": 19, "2 eV": 14, "3 eV": 7.3, "5 eV": 3.4}, "plasmonic_quality_−ε1/ε2_at_633_nm": 0.95, "colour_CIELAB": {"L*": 86, "a*": 2, "b*": 0, "C*": 2}, "sunlight_absorbed_by_an_opaque_piece_percent": 24, "daylight_through_a_10_nm_film_percent": 27, "width_of_hyperbolic_range_eV": 0.0, "absorption_of_a_small_sphere_in_water_um2_per_um3": {"400 to 700 nm": 18, "700 to 1350 nm": 3.2}, "mean_interband_ε2_from_800_to_2500_nm": 40}, "structure": {"cell": {"a": 3.212, "c": 13.252}, "sites": [["Mg", "2g", 0, 0, 0.1083], ["Mg", "2g", 0, 0, 0.3702], ["Ir", "1c", 0.5, 0.5, 0], ["Ag", "1d", 0.5, 0.5, 0.5], ["Ag", "2h", 0.5, 0.5, 0.2389]], "relaxed_in": "r²SCAN", "starting_structure": "a calculated one from the Alexandria database"}, "ground_state": {"method": "r²SCAN", "program": "dft", "energy_above_hull_meV_per_atom": 0, "magnetic_order": "none"}, "notes_on_the_results": {"notes": ["The free electrons' plasma energy is 6.25 eV (6.6 across c and 5.4 along c). The plasmon is given for light polarised across c, where the crystal conducts best. With the transitions between bands, the lowest plasmon lies at 8.19 eV, where that polarisation's ε₁ rises through zero and ε₂, with the free electrons' part, is 2.0. By axis, the lowest plasmons are: none under 8 eV across c and 7.75 eV along c.", "For light polarised across c, the ε₂ of the transitions between bands is already over 1 at 0.3 eV, the lowest energy that is looked at, so no onset is given. A clear window, in which it stays under 1 just above the plasmon, is looked for only where the plasmon lies under 5 eV.", "At 633 nm, depending on the polarisation, it reflects 69% across c and 74% along c, a contrast of 5 points.", "Between 0.5 and 5 eV, a small sphere of it in water absorbs with its most prominent peak at 4.10 eV, where its cross-section for each volume is 112 μm² per μm³ and ε is −3.6 + 3.9i for the polarisation that absorbs most. By 5 eV that cross-section has risen further, to 138. The sphere's plasmon needs ε₁ near −3.5 and a small ε₂.", "From 7.76 eV to 8 eV, the highest that is looked at, ε₁ is negative for one polarisation and positive for another. But to count as hyperbolic it has to be larger in size than ε₂ in both, and no such range is 0.05 eV wide. Within that stretch it comes nearest at 7.81 eV, where ε is −0.07 + 2.1i across c and 0.07 + 1.8i along c."]}, "run_times": {"this_property": ["r²SCAN single point with independent-particle optics (8 atoms, 484 k-points, 242-point k-mesh for the optics, 105 bands, k·p interpolation between the k-points): 73 s on 4 vCPUs (AMD EPYC)."]}}